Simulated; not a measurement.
{"formula": "GdAg3Br6", "space_group": "C2", "property": "refractive index and optical absorption", "method": {"name": "r²SCAN+rVV10 by independent particles, moved to HSE06's gap, without excitons, local fields, phonons or spin–orbit coupling", "program": "dft", "known_error": "We have no test on magnets, and in our tests on 54 other crystals with direct gaps over 1.2 eV, it missed the refractive index measured below the gap by 3% on average."}, "notes": ["In a magnet one shift for all transitions is crude, and those within an ion's own shell, which colour many such crystals, are missing. r²SCAN+rVV10 misplaces the f levels of Gd, so the transitions from or to them are unreliable.", "The onsets share the error of HSE06's gap. In our tests on 80 compounds of Cu or Ag, HSE06 missed the measured gap by 0.35 eV on average, and was usually too narrow.", "Coordinates of k are in the reciprocal axes of the conventional cell.", "The remaining notes are on the crystal's structure and ground state.", "The gap of a halide in r²SCAN+rVV10 is typically 25 to 35% too narrow, by our tests.", "r²SCAN+rVV10 can choose the wrong magnetic order, or give one to a crystal that really has none."], "caution": "The crystal's structure or ground state is in some doubt; see the notes after the results.", "structure": {"cell": {"a": 7.015, "b": 12.089, "c": 6.99, "beta": 109.52}, "sites": [["Ag", "2a", 0, 0, 0], ["Ag", "2a", 0, 0.3425, 0], ["Ag", "2b", 0, 0.834, 0.5], ["Gd", "2a", 0, 0.6718, 0], ["Br", "4c", 0.248, 0.8361, 0.2562], ["Br", "4c", 0.248, 0.172, 0.2442], ["Br", "4c", 0.2482, 0.5079, 0.2527]], "relaxed_in": "r²SCAN+rVV10", "starting_structure": "a calculated one, made by putting other elements into a structure from the Materials Project or the Crystallography Open Database and relaxing it with the learned potential PET-OMat"}, "values": {"refractive_index_at_long_wavelengths": 2.01, "electronic_permittivity": 4.06, "refractive_index_at_589_nm": 2.07, "refractive_index_at_589_nm_by_polarisation": {"at 34° from c": 2.06, "along b": 2.07, "at 14° from a": 2.08}, "birefringence_at_long_wavelengths": 0.015, "birefringence_at_589_nm": 0.018, "abbe_number": 26, "onset_of_direct_absorption_at_1_per_μm_eV": 3.58, "onset_above_band_gap_eV": 0.29, "onset_of_direct_absorption_at_10_per_μm_eV": 4.94, "direct_absorption_at_589_nm_per_μm": 0, "efficiency_of_an_ideal_solar_cell_0.5_μm_thick_by_direct_absorption_percent": 0.9}, "ground_state": {"method": "r²SCAN+rVV10", "program": "dft", "energy_above_hull_meV_per_atom": 24, "magnetic_order": "ferromagnetic", "kind_of_order_is_decided_in_this_method": false}, "notes_on_the_results": {"notes": ["Every transition is moved up by 1.31 eV, which makes the least direct gap 3.48 eV, as in HSE06. The band gap in HSE06 is 3.29 eV, and without phonons nothing is absorbed between the two.", "The transition across r²SCAN+rVV10's least direct gap, at a point near k = (0.39, 0, 0.36), is forbidden or nearly so: its Kane energy 2|p|²/m is under 0.01 eV. The first transition at that point whose mean Kane energy is 1 eV or more lies 2.86 eV higher.", "The polarisations' onsets lie close together: their spread, from where one reaches 1 per μm to where all do, is 0.02 eV.", "Up to 10 eV, the mean ε₂, smoothed by 0.1 eV, has peaks of 0.41 at 3.9 eV and 5.6 at 7.8 eV.", "The remaining notes are on the crystal's structure and ground state.", "The magnetic order is undecided, since the lowest states are too close to rank with confidence."]}, "run_times": {"this_property": ["HSE06 single point with band energies (10 atoms, 3×3×3 k-mesh, bands at 9 k-points, spin-polarised): 27 s on 16 vCPUs (AMD EPYC).", "r²SCAN+rVV10 single point with independent-particle optics (10 atoms, 160 k-points, 40-point k-mesh for the optics, 125 bands, k·p interpolation between the k-points, spin-polarised): 73 s on 16 vCPUs (Intel Xeon).", "r²SCAN+rVV10 single point with independent-particle optics (10 atoms, 160 k-points, 1 k-point for the optics, 31 empty bands, spin-polarised): 97 s on 16 vCPUs (Intel Xeon).", "Together these used 53 vCPU-minutes."]}}